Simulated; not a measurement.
{"formula": "Na2RuH6", "space_group": "Cmcm", "property": "spin–orbit splittings at the band edges", "method": {"name": "r²SCAN with spin–orbit coupling", "program": "dft", "known_error": "In our tests on 11 semiconductors with no atom heavier than tellurium, r²SCAN's split-off energies were typically 5% under the measured ones (in Carrier and Wei, arXiv:cond-mat/0403409), while its gaps are usually too narrow, and its spin splittings have had only one test against measurement (Sakano et al., arXiv:1205.3005)."}, "notes": ["The bands, and so the gap, were made self-consistent with spin–orbit coupling, with no atom moved.", "The crystal has an inversion, which with time reversal keeps every level twofold, so no band's spins are split.", "Coordinates of k are in the reciprocal axes of the conventional cell."], "structure": {"cell": {"a": 5.296, "b": 9.761, "c": 6.037}, "sites": [["Na", "8f", 0, 0.1555, 0.0029], ["Ru", "4c", 0, 0.4498, 0.25], ["H", "8f", 0, 0.4116, 0.5502], ["H", "8g", 0.1898, 0.3123, 0.25], ["H", "8g", 0.2081, 0.0083, 0.25]], "relaxed_in": "r²SCAN", "starting_structure": "a calculated one from the Alexandria database"}, "values": {"r²SCAN_gap_without_the_coupling_eV": 0.85, "r²SCAN_gap_with_the_coupling_eV": 0.84, "valence_top_at": "near k = (0.2, 0, 0)", "conduction_bottom_at": "zone-boundary point k = (0, 1, 0)", "valence_spin_splitting_meV": 0, "valence_spin_splitting_coefficient_α_eV_Å": 0, "conduction_spin_splitting_meV": 0, "conduction_spin_splitting_coefficient_α_eV_Å": 0}, "ground_state": {"method": "r²SCAN", "program": "dft", "energy_above_hull_meV_per_atom": 67, "magnetic_order": "none"}, "notes_on_the_results": {"notes": ["Without the coupling, neither edge is a threefold level that lies clear of the other bands, so no split-off energy is given.", "The remaining notes are on the crystal's structure and ground state.", "At its size, the gap in r²SCAN is typically 20 to 40% too narrow, by our tests, and can be under half the real one."]}, "run_times": {"this_property": ["r²SCAN+SOC single point with band energies (18 atoms, 90 k-points, with a search for the band edges over many further k-points): 8 s on 16 vCPUs (Intel Xeon)."]}}